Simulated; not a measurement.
{"formula": "Mg3Cu7Zn2", "space_group": "R-3m", "property": "orbital make-up of the electronic states", "method": {"name": "r²SCAN, with Löwdin's projections of the states", "program": "our DFT code", "known_error": "In our tests on 61 crystals, our DFT code and VASP agreed within 0.05 eV on a centre and 1 point on a share nine times in ten, but another choice of orbitals often changes a share by 10 to 60% of itself, and typically moves a centre by 0.1 eV, or by 0.3 for an early metal's d and 0.7 for a metal's p."}, "notes": ["Our DFT code projects the states on free atoms' orbitals, made orthogonal by Löwdin's method, and our own script averages over energy, so counts and shares are approximate.", "A shell's centre is the mean energy of the middle 80% of its filled states, over all its element's atoms, and its marks are the means around their 10% and 90% points. Its count includes its share of the bonds, so a formally empty shell has one too.", "In our tests against measurement (in arXiv:1505.05245 and arXiv:2007.11150), r²SCAN put the d states of Zn and Cd 1.6 to 3.2 eV too high.", "Energies are from the Fermi level, and states are counted down to −12 eV, or −17 for Zn 3d. A shell may have gaps between its marks, so its centre is a mean and needn't be a level. Weight in a distant band can pull a mark far out, and the centre too.", "Densities of states are of both spins, and are converged to about 5%, except beside narrow peaks and in dips. Those at the Fermi level are averaged over about 0.1 eV, so beside a steep edge they take in its tail."], "caution": "Some of these results are doubtful; see the notes after them.", "structure": {"cell": {"a": 4.954, "c": 23.995}, "sites": [["Mg", "3a", 0, 0, 0], ["Mg", "6c", 0, 0, 0.1431], ["Cu", "3b", 0, 0, 0.5], ["Cu", "18h", 0.1653, 0.8347, 0.2484], ["Zn", "6c", 0, 0, 0.3332]], "relaxed_in": "r²SCAN", "starting_structure": "a calculated one from the Alexandria database"}, "values": {"filled_shells": {"Cu 3d": {"electrons_per_atom": 9.8, "centre_eV": -3.19, "lower_mark_eV": -4.3, "upper_mark_eV": -2.1}, "Zn 3d": {"electrons_per_atom": 10.0, "centre_eV": -7.71, "lower_mark_eV": -7.9, "upper_mark_eV": -7.2}}, "states_at_the_fermi_level_per_eV_per_atom": 0.38, "mean_states_per_eV_per_atom_in_ranges_from_the_fermi_level": {"−1.5 to 0 eV": 0.35, "−0.3 to 0 eV": 0.4, "0 to 0.3 eV": 0.36, "0 to 1.5 eV": 0.28}, "shares_at_the_fermi_level_percent": {"Cu 3d": 15, "the rest": 84}, "states_at_the_fermi_level_per_eV_per_atom_of_its_element": {"Cu 3d": 0.1, "Zn 3d": 0.008}}, "ground_state": {"method": "r²SCAN", "program": "our DFT code", "energy_above_hull_meV_per_atom": 40, "magnetic_order": "none"}, "notes_on_the_results": {"notes": ["Within 1.5 eV of the Fermi level the density of states, per eV and atom and averaged over about 0.1 eV, is highest (0.41) at −0.15 eV. Within 1.5 eV of the Fermi level it is lowest (0.16) at the upper end of that range.", "The rest of the states lies in shells that aren't named, such as most elements' outer s, or in no orbital, as between the atoms. At the Fermi level it is so large that the named shells are a poor description. Most metals' empty p shells aren't projected on, so their neighbours' counts and shares take in part of that weight."]}, "run_times": {"this_property": ["Our DFT code, r²SCAN single point with density of states (12 atoms, 9×9×9 k-mesh, 16×16×16 k-mesh for the density of states): 66 s on 16 vCPUs (Intel Xeon)."]}}